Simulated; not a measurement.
{"formula": "ScTaCo2", "space_group": "P4/mmm", "property": "relaxed structure and formation energy", "method": {"name": "r²SCAN", "program": "dft", "known_error": "On magnetic metals in our tests, it missed measured formation enthalpies by 0.08 eV per atom and volumes by 2% on average. Its competing phases and elements may have used any of our builds. Put on one zero, their energies agreed within 0.13 meV per atom in nine of ten, but about one magnetic run in fifty ended in another state."}, "notes": ["A learned potential took the relaxation's first steps, and DFT finished it. No distortion of lower symmetry was looked for, except any that an order of spins or orbitals brings, so the crystal may be unstable against one.", "The values with spin–orbit coupling rest on a further run, with no atom moved and the spins started along c. All the others leave it out.", "The hull is built from a list of measured and predicted phases of these elements, in the same method. Most of those were relaxed by a learned potential and then loosely by DFT, which in a few left the potential's cell as it was.", "In our tests the cohesive energies of 22 transition metals missed by 0.4 eV per atom on average, and a compound carries its elements' errors in proportion.", "The states at the Fermi level are averaged over about 0.1 eV.", "The formation energy is relative to hcp Sc (ferromagnetic in r²SCAN, unlike the real metal; the moments lower that metal by about 40 meV per Sc atom), bcc Ta and ferromagnetic fcc Co (lower in r²SCAN than its usual form).", "r²SCAN puts the magnetic metals Cr, Fe and Co too low in energy beside many of their compounds, so one that has been made can seem unstable, most of all where that element is among its competing phases. In our tests, the formation energies of CoSb, Co₂P, Zr₂Co, HfCo₂, FeGe, FeSi and Cr₃Si lay about 0.1 to 0.2 eV per atom above measured ones, but those of Pt's alloys with Cr or Fe (CrPt₃, FePt, FePt₃ and Fe₃Pt) lay about as far below.", "r²SCAN can give a metal moments that are too large, or that the real one lacks, and can choose the wrong order."], "caution": "Some of these results are doubtful; see the notes after them.", "structure": {"cell": {"a": 3.084, "c": 6.339}, "sites": [["Sc", "1a", 0, 0, 0], ["Ta", "1b", 0, 0, 0.5], ["Co", "2h", 0.5, 0.5, 0.2716]], "relaxed_in": "r²SCAN", "before_relaxation": {"source": "a calculated one from the Alexandria database", "space_group": "P4/mmm", "cell": {"a": 3.064, "c": 6.379}, "sites": [["Sc", "1a", 0, 0, 0], ["Ta", "1b", 0, 0, 0.5], ["Co", "2h", 0.5, 0.5, 0.2777]]}}, "values": {"formation_energy_eV_per_atom": -0.28, "energy_above_hull_meV_per_atom": 0, "cohesive_energy_eV_per_atom": 5.64, "band_gap_eV": 0.0, "states_at_fermi_level_per_eV_per_atom": 0.5, "unenhanced_sommerfeld_coefficient_mJ_per_K2_per_mol_of_atoms": 1.19, "density_g_per_cm3": 9.47, "volume_Å3_per_atom": 15.07, "magnetic_order": "ferromagnetic", "kind_of_order_is_decided_in_this_method": false, "net_moment_μB_per_formula_unit": 2.02, "formation_energy_with_spin_orbit_eV_per_atom": -0.284, "band_gap_with_spin_orbit_eV": 0.0, "states_at_fermi_level_with_spin_orbit_per_eV_per_atom": 0.52, "dimensions_of_bonding": 3, "is_polar": false, "nearest_neighbours_Å": {"Ta–Co": 2.62, "Sc–Co": 2.78}, "neighbours": {"Sc": "8 Co at 2.78 Å, 4 Sc at 3.08 Å and 2 Ta at 3.17 Å", "Ta": "8 Co at 2.62 Å, 4 Ta at 3.08 Å and 2 Sc at 3.17 Å", "Co": "4 Ta at 2.62 Å, 4 Sc at 2.78 Å and 5 Co (1 at 2.90 and 4 at 3.08 Å)"}, "lowest_mixture_of_other_formulas": [{"formula": "Sc2TaCo3", "space_group": "Cmmm", "share_of_atoms": 0.75, "formation_energy_eV_per_atom": -0.3, "structure_is_from": "Alexandria"}, {"formula": "TaCo", "space_group": "Pm-3m", "share_of_atoms": 0.25, "formation_energy_eV_per_atom": -0.207, "structure_is_from": "the Materials Project"}], "energy_above_that_mixture_meV_per_atom": -3}, "notes_on_the_results": {"notes": ["Another structure of this formula, one built by analogy in space group Fm-3m, lies 44 meV per atom above the crystal.", "The magnetic order is undecided, since the lowest states are too close to rank with confidence."]}, "run_times": {"relaxation_and_ground_state": ["The learned potential PET-OMat, first guess at the structure, which DFT may not use (4 atoms): 10 s on 4 vCPUs (AMD EPYC).", "r²SCAN single point, 14 runs: from 3 s (4 atoms, 512 k-points, light settings) to 17 s (8 atoms, 256 k-points, spin-polarised, light settings) on 4 vCPUs (AMD EPYC), summing to 1.9 min.", "r²SCAN single point, 2 runs (8 atoms, spin-polarised): 16 s (720 k-points) and 17 s (1,800 k-points) on 16 vCPUs.", "r²SCAN relaxation (4 atoms, 576 k-points, spin-polarised, 6 steps): 10 s on 4 vCPUs (AMD EPYC).", "r²SCAN relaxation, 5 runs (spin-polarised): from 10 s (8 atoms, 300 k-points, 6 steps) to 17 s (8 atoms, 288 k-points, 7 steps) on 16 vCPUs, summing to 61 s.", "r²SCAN single point with band energies (4 atoms, 3,600 k-points, bands at 306 k-points, spin-polarised): 10 s on 16 vCPUs (Intel Xeon).", "r²SCAN single point with density of states (4 atoms, 2,250 k-points, spin-polarised): 20 s on 4 vCPUs (AMD EPYC).", "r²SCAN+SOC single point with density of states (4 atoms, 2,250 k-points): 23 s on 16 vCPUs (Intel Xeon).", "Together these used 44 vCPU-minutes."]}}